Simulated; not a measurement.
{"formula": "PuZrF6", "space_group": "R-3m", "property": "relaxed structure and formation energy", "method": {"name": "r²SCAN+U (U = 1 eV on Pu)", "program": "dft", "known_error": "On 18 oxides and halides of Np and Pu in our tests, each left out of the fit of its elements' energies, it missed measured formation enthalpies by 0.04 eV per atom on average, but, partly against estimated enthalpies, it put some halides 0.05 to 0.27 too low."}, "notes": ["A learned potential took the relaxation's first steps, and DFT finished it. No distortion of lower symmetry was looked for, except any that an order of spins or orbitals brings, so the crystal may be unstable against one.", "The values with spin–orbit coupling rest on a further run, with no atom moved and the spins started along c. All the others leave it out.", "The hull is built from a list of measured and predicted phases of these elements, in the same method. Most of those were relaxed by a learned potential and then loosely by DFT, which in a few left the potential's cell as it was.", "The energies of the metals with a U, and of O₂, F₂ and Cl₂, each have a shift that is fitted to measured formation enthalpies.", "The density takes Pu's mass number as 244.", "The formation energy is relative to Pu's fitted energy, ω-Zr (not its usual form) and F₂'s fitted energy.", "Our list of phases has no other structure of this formula, so none was compared.", "The moments on plutonium are the spins alone, without the orbital moment, which opposes the spin and is usually as large or larger. The real moments on plutonium, and their order, may be quite different, or they may vanish. With five 5f electrons plutonium's real moment is about 1 μB at most, and with six it is zero, so a larger spin here doesn't mean a larger real moment.", "Plutonium has no stable isotope, so this crystal is radioactive.", "The formation energy isn't corrected for spin–orbit coupling.", "In our tests on NpO₂ and PuO₂, the gap in r²SCAN+U was 0.9 to 1.4 eV too narrow (against the measured gaps in McCleskey et al., J. Appl. Phys. 113, 013515, 2013).", "With spin–orbit coupling a gap in r²SCAN+U is usually too narrow, so it needn't be nearer the real one than the gap without.", "r²SCAN+U can choose the wrong magnetic order, or give one to a crystal that really has none."], "caution": "Some of these results are doubtful; see the notes after them.", "values": {"formation_energy_eV_per_atom": -3.856, "energy_above_hull_meV_per_atom": 162, "band_gap_eV": 0.15, "gap_is_direct": true, "least_direct_gap_eV": 0.15, "density_g_per_cm3": 4.18, "volume_Å3_per_atom": 22.31, "magnetic_order": "ferromagnetic", "kind_of_order_is_decided_in_this_method": true, "net_moment_μB_per_formula_unit": 6.0, "band_gap_with_spin_orbit_eV": 0.0, "dimensions_of_bonding": 3, "is_polar": false, "nearest_neighbours_Å": {"Zr–F": 2.03, "Pu–F": 2.44}, "neighbours": {"Pu": "6 F at 2.44 Å [PuF₆ octahedron, angles 86 to 94°]", "Zr": "6 F at 2.03 Å [ZrF₆ octahedron]", "F": "1 Zr at 2.03 Å and 1 Pu at 2.44 Å"}, "lowest_mixture_of_other_formulas": [{"formula": "PuF3", "space_group": "P6_3cm", "share_of_atoms": 0.5, "formation_energy_eV_per_atom": -4.229, "structure_is_by_analogy": true}, {"formula": "ZrF4", "space_group": "P2_1/c", "share_of_atoms": 0.469, "formation_energy_eV_per_atom": -4.062, "structure_is_from": "the Materials Project"}, {"formula": "Zr", "share_of_atoms": 0.031}], "energy_above_that_mixture_meV_per_atom": 162}, "structure": {"cell": {"a": 6.443, "c": 14.893}, "sites": [["Pu", "3a", 0, 0, 0], ["Zr", "3b", 0, 0, 0.5], ["F", "18h", 0.1488, 0.8512, 0.5783]], "relaxed_in": "r²SCAN+U (U = 1 eV on Pu)", "before_relaxation": {"source": "a calculated one from the Alexandria database", "space_group": "Fm-3m", "cell": {"a": 8.933}, "sites": [["Pu", "4a", 0, 0, 0], ["Zr", "4b", 0.5, 0.5, 0.5], ["F", "24e", 0.267, 0, 0]]}}, "notes_on_the_results": {"notes": ["The crystal's relaxation began in space group Fm-3m with 8 atoms in the primitive cell, and didn't keep that symmetry.", "Through its 6 F, Pu shares corners with 6 Zr. Through its 6 F, Zr shares corners with 6 Pu.", "Occupations of the f shells' natural orbitals, out of 1 for each spin, with U = 1 eV on Pu: Pu, majority 1.00, 0.99, 0.98 × 2, 0.94 × 2, 0.02 and minority 0.02 × 3, 0.01 × 3, 0.00. These 5f orbitals are found without spin–orbit coupling, which would mix them, so the real states are combinations of them.", "The electrons with a U may settle in several states, and this is the lowest that a search found in this cell. The orbitals with a U have less symmetry than the starting structure, and the atoms were free to follow. An order of f orbitals can distort a crystal far more here than it really does.", "The band gap is direct, at Γ. Both edges of the gap belong to the majority spin.", "With spin–orbit coupling it has no gap, as the valence and conduction bands, of both spins together, overlap by at least 0.03 eV."]}, "run_times": {"relaxation_and_ground_state": ["The learned potential PET-OMat, first guess at the structure, which DFT may not use (8 atoms): 8 s on 4 vCPUs (AMD EPYC).", "r²SCAN+U single point, 15 runs (spin-polarised): from 13 s (8 atoms, 3×3×3 k-mesh, light settings) to 84 s (16 atoms, 32 k-points, light settings) on 4 vCPUs (Intel Xeon), summing to 9.1 min.", "r²SCAN+U single point, 4 runs (spin-polarised): from 31 s (8 atoms, 8×8×8 k-mesh) to 3.4 min (32 atoms, 128 k-points) on 16 vCPUs (Intel Xeon), summing to 6.4 min.", "r²SCAN+U search for the lowest filling of the orbitals, 3 runs (8 atoms, 16 k-points, spin-polarised, light settings): 10 s to 1.9 min each on 4 vCPUs (Intel Xeon), summing to 2.8 min.", "r²SCAN+U relaxation (8 atoms, 6×6×6 k-mesh, spin-polarised, 8 steps): 3.4 min on 4 vCPUs (Intel Xeon).", "r²SCAN+U relaxation, 2 runs (8 atoms, spin-polarised): 47 s (5×5×5 k-mesh, 6 steps) and 5.3 min (6×6×6 k-mesh, 7 steps) on 16 vCPUs.", "r²SCAN+U single point with band energies, 2 runs (8 atoms, 8×8×8 k-mesh, spin-polarised): 20 s (bands at 20 k-points) and 36 s (bands at 91 k-points) on 16 vCPUs (Intel Xeon).", "r²SCAN+U single point with band energies (8 atoms, 4×4×4 k-mesh, bands at 9 k-points, spin-polarised): 26 s on 4 vCPUs (Intel Xeon).", "r²SCAN+U+SOC single point with band energies (8 atoms, 4×4×4 k-mesh, bands at 9 k-points): 3.6 min on 4 vCPUs (Intel Xeon).", "Together these used 4.9 vCPU-hours."]}}